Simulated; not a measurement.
{"title": "HBr splitting its H–Br bond, from starts over In and P, on bare InP(110)", "sort": "an etchant's dissociation", "process": "chemical etching, by neutral molecules or atoms in a vacuum, with no ions, light or solvent", "equation": "the surface + HBr(g) → Br (on 1 In) + H (on 1 P)", "notation": "A star marks an atom that is bound to the rest of the solid, a dot a dangling bond, and (g) one molecule or atom in the gas.", "surface": "bare InP(110).", "molecules": ["HBr, hydrogen bromide"], "series": [{"series": "A molecule parts over two of the surface's atoms (the proton's relay: none; the surface: bare InP(110); the atoms to which its halves are drawn: In and P)", "what_changes": "the etchant", "here": "HBr"}, {"series": "A molecule parts over two of the surface's atoms (the etchant: HBr; the proton's relay: none; the atoms to which its halves are drawn: a cation and P)", "what_changes": "the surface and its site", "here": "bare InP(110); In and P"}, {"series": "A molecule parts over two of the surface's atoms (the etchant: HBr; the proton's relay: none; the surface: bare InP(110); the atoms to which its halves are drawn: In and P; the earlier steps' gas: HBr)", "what_changes": "the number of earlier steps on that atom", "here": "0"}], "method": {"slab": "The slab was cut from the bulk crystal, with 5 atomic layers and a bare, relaxed back. The lowest 2 are held. For this record DFT relaxed all but the 24 held atoms of the slab's 60 (In₃₀P₃₀), in a periodic cell of 12.49 by 11.77 Å at 90° (1.47 nm²) that is 25 Å high.", "dft": "Plane-wave PAW DFT, with a cutoff of 510 eV (around which the plane waves fade out), a 2×2 mesh of k-points shifted from Γ by 0.5 and 0.5 of a step, Gaussian smearing of 0.01 eV and a dipole correction. Each gas is one molecule in a box, at the same cutoff. Structures were converged on r²SCAN+rVV10's own forces, to 0.03 eV/Å unless a doubt says otherwise, by our optimiser, in which a learned potential only chooses the next point. Each energy is then a single point with a search for lower electronic states, magnetic ones included. The values in HSE06-D3(BJ), rev-vdW-DF2, RPBE and ωB97M-V are such single points on r²SCAN+rVV10's structures, and not those methods' own minima or saddles. RPBE has no dispersion term, so can put a state that dispersion binds, as it does a large adsorbed molecule, far too high.", "search": "Paths were searched with the potential PET-MAD (PET-MAD-S 1.6, learned from r²SCAN without spin), with D3(BJ) added. From 4 choices of reacting atoms it relaxed 98 poses with the bonds half made, tried to climb from 5 of them to saddles, and drove the bonds from 10 other starts, and found 12 paths, repeats included. The choices were of these sorts: over two bonded atoms; over two atoms that aren't bonded. One of the lowest paths was then tried in DFT. A lower path, or another reaction altogether, may exist. Any barrier between the gas and the path's start wasn't searched for in DFT. Beside those counts, a second search from 24 new starts, with another learned potential, offered DFT one further path.", "zero_point_terms": "They are harmonic, from the vibrations of 10 atoms at and around the reacting bonds, with all the others held."}, "known_errors": ["This sort of step hasn't been checked against measurements. Where 17 saddles from the same search were set against experiments, mostly for small molecules on silicon and metals, r²SCAN+rVV10's energy from the gas was off by 0.38 eV on average (70% of their mean size), and too low in 16.", "In a random 44 steps with a whole barrier, a harder search from another seed moved that by a mean 0.04 eV (3%), and lowered no highest saddle by over 0.05 eV, but in two it found only a barrier 0.3 or 0.5 eV (5 or 48%) higher. Of eight with a partial or stray path, it lowered one by 1.05 eV (75% of those barriers' mean). Of 11 with no barrier, it gave a saddle in one. ", "Energies are electronic ones, extrapolated to no smearing, with no zero-point, thermal or entropy terms and no spin–orbit coupling. They hold for this slab and coverage, and the slab's size wasn't varied for this case."], "reacting_bonds": {"mechanism_searched": "The molecule's Br is drawn towards In, but may end elsewhere. Its H is drawn towards P, but may end elsewhere.", "site_and_mechanism": "over two atoms that aren't bonded", "bonds_to_break": ["Br61–H62"], "pairs_that_the_search_drew_together": ["In49–Br61", "P56–H62"]}, "outcome": "No barrier was found along this path. DFT followed it downhill to the reacted state. It starts 0.26 eV below the reactants apart, with the gas's nearest atom 3.0 Å from one of the surface's. The gas can also stay whole, as the adsorbed complex, and the barrier from that is unknown.", "values": [{"quantity": "barrier from the path's start to its end", "definition": "No saddle was found, in r²SCAN+rVV10. The other methods didn't test that.", "eV": {"r²SCAN+rVV10": 0.0}}, {"quantity": "adsorption energy", "definition": "The energy of the adsorbed complex less that of the reactants apart. It's negative where the gas binds, before it reacts. Only places near the reacting sites were searched.", "eV": {"r²SCAN+rVV10": -0.43, "HSE06-D3(BJ)": -0.49, "rev-vdW-DF2": -0.35, "RPBE": 0.03, "ωB97M-V": -0.44}, "agreement": "The slab's 4 methods with dispersion agree on the sign, and span 0.14 eV, or 33% of r²SCAN+rVV10's value.", "zero_point_term_to_add_eV": {"r²SCAN+rVV10": 0.03}}, {"quantity": "reaction energy", "definition": "The energy of the path's end less that of the reactants apart. It's negative where the step releases energy. The product is the minimum in which this path ends, and may not be the lowest.", "eV": {"r²SCAN+rVV10": -1.6, "HSE06-D3(BJ)": -1.66, "rev-vdW-DF2": -1.44, "RPBE": -1.01, "ωB97M-V": -1.6}, "agreement": "The slab's 4 methods with dispersion agree on the sign, and span 0.22 eV, or 14% of r²SCAN+rVV10's value. RPBE, without dispersion, has the same sign as r²SCAN+rVV10.", "zero_point_term_to_add_eV": {"r²SCAN+rVV10": 0.07}}, {"quantity": "reaction energy to the lowest product found", "definition": "The energy of the same bond's splitting, to the lowest product of a separate search over sites and conformers, which a learned potential proposed and DFT relaxed. No path to that product was calculated. This case's series take this value. Its route or site: over two bonded atoms. In it In49 is bonded to Br61, P59, P43 and P55; P55 is bonded to H62, In51, In40 and In49; Br61 is bonded to In49; H62 is bonded to P55.", "eV": {"r²SCAN+rVV10": -1.74, "HSE06-D3(BJ)": -1.82, "rev-vdW-DF2": -1.56, "RPBE": -1.16, "ωB97M-V": -1.78}, "agreement": "The slab's 4 methods with dispersion agree on the sign, and span 0.26 eV, or 15% of r²SCAN+rVV10's value. RPBE, without dispersion, has the same sign as r²SCAN+rVV10."}], "states": {"about": "All of these are r²SCAN+rVV10's, unless a key names another method. An atom's number is its place in the cell, and a bonded neighbour is any atom within about 1.3 times the sum of the covalent radii, which at a saddle can be a mere contact. Energies count from the surface before the step, with any arriving gas far away. Stiff vibrations are the harmonic ones above 1300 cm⁻¹, of the atoms around the reacting bonds alone. A slab's gap and edges are those of the whole thin slab at its k-points, surface states and underside included, so they aren't the material's own. Those points omit Γ, so they can overstate even the slab's gap, and serve only to compare states. Where a molecule has no bound empty level, its LUMO is a state of its box. The dipole is the whole cell's, and is positive where its positive end is on top.", "in_order": [{"state": "the surface before the step", "is": "a minimum", "bonded_neighbours_Å": {"In49": "P59 2.51, P55 2.51, P43 2.52", "P56": "In52 2.51, In50 2.51, In39 2.56"}, "bader_charges_e": {"In49": 0.87, "P56": -0.82}, "gap_eV": {"r²SCAN+rVV10": 1.87, "HSE06-D3(BJ)": 2.25}, "band_edges_from_the_vacuum_eV": {"r²SCAN+rVV10": {"highest_filled": -5.66, "lowest_empty": -3.79}, "HSE06-D3(BJ)": {"highest_filled": -5.86, "lowest_empty": -3.61}}, "dipole_e_Å": 0.0}, {"state": "the arriving gas", "is": "a molecule of HBr", "lengths_Å": {"Br61–H62": 1.42}, "stiff_vibrations_per_cm": [2637], "bonded_neighbours_Å": {"Br61": "H62 1.42", "H62": "Br61 1.42"}, "bader_charges_e": {"Br61": -0.13, "H62": 0.13}, "homo_lumo_gap_eV": {"r²SCAN+rVV10": 6.8, "HSE06-D3(BJ)": 7.31}}, {"state": "the adsorbed complex", "is": "a minimum off the path, the lowest that was found with the gas whole, which may lie at another site", "energy_eV": -0.43, "lengths_Å": {"Br61–H62": 1.43, "Br61–In49": 3.04, "H62–In49": 3.24}, "stiff_vibrations_per_cm": [2555], "bonded_neighbours_Å": {"In49": "P59 2.52, P43 2.52, P55 2.53, Br61 3.04", "Br61": "H62 1.43, In49 3.04", "H62": "Br61 1.43"}, "bader_charges_e": {"In49": 0.92, "Br61": -0.11, "H62": 0.15, "sum over the atoms from the gas": 0.04}, "gap_eV": {"r²SCAN+rVV10": 1.88, "HSE06-D3(BJ)": 2.26}, "dipole_e_Å": 0.25}, {"state": "the path's start", "is": "no minimum, but the point from which DFT's free relaxation began, as the potential's search placed it", "energy_eV": -0.26, "lengths_Å": {"Br61–H62": 1.43, "In49–Br61": 4.19, "P56–H62": 3.05}}, {"state": "the path's end", "is": "a minimum", "energy_eV": -1.6, "lengths_Å": {"Br61–H62": 2.9, "In49–Br61": 2.57, "P56–H62": 1.42}, "stiff_vibrations_per_cm": [2396], "bonded_neighbours_Å": {"In49": "P55 2.56, P59 2.56, P43 2.59, Br61 2.57", "P56": "H62 1.42, In52 2.56, In50 2.56, In39 2.61", "Br61": "In49 2.57", "H62": "P56 1.42"}, "bader_charges_e": {"In49": 1.05, "P56": -0.17, "Br61": -0.61, "H62": -0.45, "sum over the atoms from the gas": -1.06}, "gap_eV": {"r²SCAN+rVV10": 1.84, "HSE06-D3(BJ)": 2.24}, "dipole_e_Å": -0.25}]}, "structures": {"about": "Positions in Å of the reacting groups and the atoms that hold them, with the vacuum along +z. The minima and saddles are r²SCAN+rVV10's. The slab is periodic in its plane, so two bonded atoms may be printed a cell apart.", "the path's start": "In39 6.25 -2.96 12.56; P43 4.17 -1.48 12.49; In49 4.19 0.39 14.20; In50 4.16 -5.48 14.14; In52 8.34 -5.48 14.14; P55 6.26 1.67 14.79; P56 6.25 -4.25 14.79; P59 2.10 1.65 14.80; Br61 5.21 -1.41 17.84; H62 5.64 -2.67 17.33", "the path's end": "In39 6.20 -2.86 12.41; P43 4.15 -1.40 12.49; In49 4.20 0.20 14.53; In50 3.92 -5.59 14.13; In52 8.55 -5.61 14.09; P55 6.24 1.71 14.81; P56 6.24 -4.55 14.41; P59 2.12 1.66 14.81; Br61 4.41 -1.57 16.38; H62 6.23 -3.66 15.51"}, "run_times": ["search for the step's paths with the learned potential PET-MAD and D3(BJ) (62 atoms): 352 s on 16 vCPUs (AMD EPYC).", "starts for a second search with the learned potential PET-MAD and D3(BJ) (62 atoms): 108 s on 8 vCPUs (AMD EPYC).", "searches for saddles and their ends with a learned potential, and not DFT (62 atoms): 14 s on one shared H100.", "single points on a second search's paths with the learned potential PET-MAD and D3(BJ) (62 atoms): 21 s on 4 vCPUs (AMD EPYC).", "r²SCAN+rVV10 relaxation, with the learned potential PET-MAD choosing the steps, 4 runs (60 to 62 atoms): 31 to 123 s each on 16 vCPUs (AMD EPYC, Intel Xeon).", "r²SCAN+rVV10 single point, with a search for lower electronic states, 6 runs (60 to 62 atoms): 65 to 153 s each on 16 vCPUs (AMD EPYC, Intel Xeon).", "r²SCAN+rVV10 relaxation of a molecule in the DFT code, with the learned potential PET-MAD choosing the steps (2 atoms): 11 s on 8 vCPUs (AMD EPYC).", "r²SCAN+rVV10 single point of a molecule in the DFT code, with a search for lower electronic states (2 atoms): 13 s on 8 vCPUs (AMD EPYC).", "r²SCAN+rVV10 search for saddles and their ends in the DFT code, with the learned potential PET-MAD choosing the steps (62 atoms): 189 s on 16 vCPUs (AMD EPYC).", "search for the lowest product with the learned potential PET-MAD and D3(BJ) (62 atoms): 102 s on 16 vCPUs (AMD EPYC).", "rev-vdW-DF2 single point, with a search for lower electronic states, 2 runs (60 to 62 atoms): 45 to 130 s each on 16 vCPUs (AMD EPYC, Intel Xeon).", "RPBE single point, with a search for lower electronic states, 2 runs (60 to 62 atoms): 36 to 67 s each on 16 vCPUs (AMD EPYC, Intel Xeon).", "HSE06-D3(BJ) single point, with a search for lower electronic states (62 atoms): 515 s on 16 vCPUs (AMD EPYC).", "ωB97M-V single point, with a search for lower electronic states (62 atoms): 2,668 s on 16 vCPUs (AMD EPYC).", "rev-vdW-DF2 single point of a molecule in the DFT code, with a search for lower electronic states (2 atoms): 11 s on 8 vCPUs (AMD EPYC).", "RPBE single point of a molecule in the DFT code, with a search for lower electronic states (2 atoms): 6 s on 8 vCPUs (AMD EPYC).", "HSE06-D3(BJ) single point of a molecule in the DFT code, with a search for lower electronic states (2 atoms): 15 s on 8 vCPUs (AMD EPYC).", "ωB97M-V single point of a molecule in the DFT code, with a search for lower electronic states (2 atoms): 37 s on 8 vCPUs (AMD EPYC).", "HSE06-D3(BJ) single point, with a search for lower electronic states (60 atoms): 14 s on one H200.", "ωB97M-V single point, with a search for lower electronic states (60 atoms): 50 s on one H200.", "rev-vdW-DF2 single points on 2 structures in the DFT code, with a search for lower electronic states (62 atoms): 121 s on 16 vCPUs (AMD EPYC).", "RPBE single points on 2 structures in the DFT code, with a search for lower electronic states (62 atoms): 81 s on 16 vCPUs (AMD EPYC).", "HSE06-D3(BJ) single points on 2 structures in the DFT code, with a search for lower electronic states (62 atoms): 39 s on one H200.", "ωB97M-V single points on 2 structures in the DFT code, with a search for lower electronic states (62 atoms): 100 s on one H200.", "r²SCAN+rVV10 force constants by finite differences in the DFT code, 3 runs (60 to 62 atoms): 403 to 540 s each on 16 vCPUs (AMD EPYC).", "r²SCAN+rVV10 force constants by finite differences in the DFT code (2 atoms): 19 s on 8 vCPUs (AMD EPYC)."]}